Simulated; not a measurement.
{"step": "Si2H6* → SiH3SiH2* + H*", "covered_by": "Mo*, 24 in the cell, or 19.4 a nm²", "face": "tetragonal MoSi₂(112)", "about": "Part of a network of reactions for the thermal atomic layer deposition of MoSi2 on itself. The slab was cut from the crystal at rev-vdW-DF2's lattice (a = 3.215, c = 7.867 Å), and is 8.3 Å thick, with its lowest 57% of atoms held and Si outermost. In rev-vdW-DF2 it had the lowest surface energy of 19 endings of 9 low-index faces that aren't polar, each in its smallest cell, at chemical potentials midway between those of the film's equilibria with its two neighbouring solids. In rev-vdW-DF2's tests of this slab with Cl, CO and an adatom, a finer k-mesh than the energies' moved an energy of adsorption by up to 0.02 eV (1.8%), a wider cell (where the site was the same) by 0.03 eV (2.3%), and more held layers by 0.09 eV (7.4%), where the percentages are of those energies' mean size. Its outer atoms shift off their symmetric places, in patterns that lie within 0.02 eV a cell of one another. The film is taken to be this form of the crystal, though it may grow in another, or be amorphous.", "method": "Plane-wave PAW DFT in our DFT code. rev-vdW-DF2 made the structures and vibrations, from starts that learned potentials proposed, and r²SCAN+rVV10, optB88-vdW and RPBE are single points on those structures. optB88-vdW is close kin to rev-vdW-DF2, so their agreement shows little. RPBE has no dispersion, so it binds large fragments too weakly, to the slab and to each other. A star marks what is adsorbed. Energies are electronic, with no zero-point energy unless they say so. PET-MAD ran with D3 dispersion. The slab is Mo24Si60, with its lowest 48 atoms held, in a cell of 1.24 nm² by 30 Å, with a dipole correction. Its k-mesh is 2×2 shifted for structures and 3×3 for energies, which are extrapolated from a Gaussian smearing of 0.2 eV. Each energy had a search for lower electronic states. rev-vdW-DF2's also tested for a magnet, and the other methods have spin only where it found one. In a bond or a structure the slab's atoms are marked (s) and the layer's (l), and z is from the slab's highest atom under the layer alone. Atoms count as bonded within 1.22 times the sum of their covalent radii plus 0.1 Å, and hollows of different stacking aren't told apart. Wavenumbers are with the slab held still, so by the reduced mass the stretch of a bond to one of its atoms is too low, by up to about half where that atom is much the lighter. The layer is held still too, so the stretch of a heavy atom's bond to one of its light atoms can be several times too low. The layer serves as the surface. Its atoms stay near their places in the lowest arrangement found in which all touch the slab, and none of the slab's moves by over about 1.8 Å. Each energy is taken against that layer alone. Whatever the equation names is added to the whole layer. Whether such a layer would form, or last at a process's temperature, isn't tested here. Each reactant and product is at its lowest found, in a cell of its own with the whole layer.", "the_layer_alone_in_rev-vdW-DF2": {"copies_by_their_bonds": {"Mo to 1 Si": 9, "Mo to 2 Mo and 5 Si": 6, "Mo to 1 Mo and 2 Si": 3, "Mo to 1 Mo and 3 Si": 3, "Mo to 2 Si": 3}, "contacts_of_bonding_length_between_copies": {"Mo–Mo": 73}}, "search": "The learned potential PET-MAD began 18 scans and 40 guesses with the bonds half made, and refined the lowest. DFT tried 4 of its lowest paths, and a lower one may exist. Moves between sites are taken to be faster than the step.", "known_errors": ["Against 15 barriers of small molecules on Ru, Rh, Ir and NiAl, derived from measurements (three are those of functionals that match molecular beams, one of them RPBE), the mean absolute error was 0.41 eV (46% of the mean size) in rev-vdW-DF2, 0.50 (55%) in r²SCAN+rVV10, 0.35 (39%) in optB88-vdW and 0.16 (18%) in RPBE. On average rev-vdW-DF2 put the 7 from the gas 0.56 eV (77%) too low, the 5 splittings on the surface 0.29 eV (31%) too low and the 3 recombinations 0.28 eV (22%) too high. In rev-vdW-DF2, 29 differences between them of over 0.2 eV (0.87 on average) were 58% off, and 86% had the right sign. So rev-vdW-DF2 missed our pass mark (0.2 eV and 25%, with differences under 50% off and 85% right in sign). RPBE met it. Trends between faces are barely tested. No measured case had a halogen, a precursor or a large ligand, or was on Mo or a silicide.", "That check is of clean faces. Among spectators only two values were checked, water's binding among O on Ru and CO's barrier to burning among O on Rh (with 0.44 of a layer, against the measured 0.5), and the mean absolute error was 0.18 eV (20% of the mean size) in rev-vdW-DF2, 0.33 (37%) in r²SCAN+rVV10, 0.18 (21%) in optB88-vdW and 0.27 (30%) in RPBE. These are too few for a pass.", "A lower arrangement may exist. A fragment that is no step's reactant has seldom had such a start.", "Of 161 random states and tops on covered faces, a search twice as long from another seed found one lower by over 0.1 eV for 29 (18%), by 1.12 eV at most, and only a higher one for 25. It found one for 1 of the 2 that had none.", "In 14 random cases with no spin in the narrower cells, VASP's r²SCAN+rVV10 gave the saddles' heights over their two ends within 0.008 eV of this program's on average (1.0% of their mean size), and 0.04 eV at worst."], "outcome": "On the lowest proposed path DFT couldn't converge this step's saddle, so the barrier is only an estimate, which may be too high or too low. The top is no stationary point: DFT relaxed it with its reacting coordinates held where PET-MAD's path was highest, and with springs on any other bond within the adsorbate that was about to part. ", "top_above_the_reactants_eV": {"clean": {"rev-vdW-DF2": 0.42, "r²SCAN+rVV10": 0.43, "optB88-vdW": 0.5, "RPBE": 0.47}}, "top_above_the_free_molecule_eV": {"clean": {"rev-vdW-DF2": 0.03, "r²SCAN+rVV10": 0.05, "optB88-vdW": 0.03, "RPBE": 0.68}}, "top_above_the_products_eV": {"clean": {"rev-vdW-DF2": 1.57, "r²SCAN+rVV10": 1.76, "optB88-vdW": 1.64, "RPBE": 1.64}}, "reaction_energy_eV": {"covered": {"rev-vdW-DF2": -0.93, "r²SCAN+rVV10": -1.06, "optB88-vdW": -0.87, "RPBE": -0.5, "range": "0.56 eV, 67% of their mean size (0.19 eV without RPBE)", "signs": "agree"}, "clean": {"rev-vdW-DF2": -1.16, "r²SCAN+rVV10": -1.33, "optB88-vdW": -1.14, "RPBE": -1.17}}, "in_rev-vdW-DF2": {"apart": {"Si2H6*": "Si to 4 Mo; H to 1 Mo (×3)", "H*": "H to 3 Mo", "SiH3SiH2*": "Si to 2 Mo; H to 1 Mo (×3); Si to 3 Mo"}, "at_the_top": {"bonds_to_the_slab_Å": {"Si1–Mo(l)": [2.53, 2.58, 2.65, 2.94], "H2–Mo(l)": [1.85], "H3–Mo(l)": [1.77], "H4–Mo(l)": [1.84]}, "own_bonds_Å": {"Si1–H2": 1.76, "Si1–H4": 1.7, "Si1–Si5": 2.35, "Si5–H6": 1.5, "Si5–H7": 1.49, "Si5–H8": 1.49}, "bader_charge_e": -0.86, "bader_charges_e": {"Si1": 0.47, "H2": -0.51, "H3": -0.38, "H4": -0.54, "Si5": 2.04, "H6": -0.65, "H7": -0.64, "H8": -0.64}, "work_function_eV": {"the_layer_alone": 4.26, "with_it": 4.72}, "wavenumbers_cm-1": "284i 45 63 78 164 177 234 418 472 476 493 503 586 835 910 912 924 1099 1425 1436 1656 2140 2151 2169", "structure_Å": "Si1 0.00 0.00 4.25; H2 1.36 -1.10 4.43; H3 -2.07 1.97 4.24; H4 0.92 1.36 4.69; Si5 -0.82 -0.46 6.41; H6 -1.59 -1.74 6.34; H7 -1.72 0.64 6.86; H8 0.30 -0.63 7.39; Mo(l) 1.62 -1.32 2.62; Mo(l) 1.28 1.82 2.94; Mo(l) -1.71 1.66 2.53; Mo(l) -0.77 -0.78 1.97"}}, "notes": ["Si2H6* is bound differently on the clean face (no bond to the slab), so the two faces' values are of unlike states."], "doubts": ["Some of these results are doubtful; see the notes after them."], "notes_on_the_results": {"doubts": ["Si2H6* moves distant atoms of the slab or the layer by up to 0.85 Å, so its energy may include a change of the face itself.", "In rev-vdW-DF2 3 of 4 starts of Si2H6* didn't stay as they were. The lowest of those became SiH2SiH2* + 2 H*, 0.86 eV below the given state, which may be short-lived.", "On PET-MAD 38 of 40 starts of Si2H6* broke up, so it may split as it lands. Its state is only the lowest that stayed whole.", "In rev-vdW-DF2 1 of 5 starts of H* didn't stay as they were. The lowest of those moved an atom of the surface by 1.9 Å, 0.84 eV below the given state, which may be short-lived.", "SiH3SiH2* has a pose 1.01 eV lower in rev-vdW-DF2 that counts as broken, though its Si–Si distance is only 3.13 Å, so its energy depends on where a bond is taken to end.", "In rev-vdW-DF2 1 of 3 starts of SiH3SiH2* didn't stay as they were. The lowest of those became SiH3* + SiH2*, 1.01 eV below the given state, which may be short-lived.", "The top moves distant atoms of the slab or the layer by up to 0.88 Å, so its energy may include a change of the face itself."]}, "run_times": ["a search for a fragment's layers with the learned potential PET-MAD (112 atoms): 2,851 s on 16 vCPUs (AMD EPYC).", "anneals by molecular dynamics, and relaxations with a learned potential, and not DFT (108 atoms): 99 s on one shared H100.", "relaxations with a learned potential, and not DFT (108 atoms): 1 s on one shared H100.", "rev-vdW-DF2 relaxation of a slab in our DFT code, 5 runs (108 atoms): 109 to 332 s each on 16 vCPUs (AMD EPYC).", "rev-vdW-DF2 single point on a slab in our DFT code, with a search for lower electronic states, 4 runs (108 to 116 atoms): 24 to 490 s each on 16 vCPUs (AMD EPYC).", "a search for a fragment's poses with the learned potential PET-MAD (116 atoms): 932 s on 16 vCPUs (AMD EPYC).", "a search for a step's saddles with the learned potential PET-MAD (116 atoms): 1,847 s on 16 vCPUs (AMD EPYC).", "rev-vdW-DF2 search for a saddle and its ends in our DFT code, with the learned potential PET-MAD choosing the steps (116 atoms): 5,782 s on 16 vCPUs (AMD EPYC).", "r²SCAN+rVV10 single point on a slab in our DFT code, with a search for lower electronic states, 2 runs (108 to 116 atoms): 229 to 282 s each on 16 vCPUs (AMD EPYC).", "optB88-vdW single point on a slab in our DFT code, with a search for lower electronic states, 2 runs (108 to 116 atoms): 53 to 78 s each on 16 vCPUs (AMD EPYC).", "RPBE single point on a slab in our DFT code, with a search for lower electronic states, 2 runs (108 to 116 atoms): 80 to 114 s each on 16 vCPUs (AMD EPYC, Intel Xeon).", "rev-vdW-DF2 force constants of an adsorbate by finite differences in our DFT code, 2 runs (116 atoms): 478 to 491 s each on 16 vCPUs (AMD EPYC)."]}